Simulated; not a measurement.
{"formula": "C44H30N4", "space_group": "P-1", "property": "relaxed structure and formation energy", "method": {"name": "r²SCAN+rVV10", "program": "dft", "known_error": "On molecular and organic crystals with hydrogen in our tests, none with a Hubbard U, it put 14 formation energies 0.1 eV per atom below their measured enthalpies, and made volumes 5% too small, on average. Its competing phases and elements may have used any of our builds. Put on one zero, their energies agreed within 0.13 meV per atom in nine of ten, but about one magnetic run in fifty ended in another state."}, "notes": ["The hull is built from a list of measured and predicted phases of these elements, in the same method. Most of those were relaxed by a learned potential and then loosely by DFT, which in a few left the potential's cell as it was.", "The formation energy leaves out zero-point energy, which matters with so much hydrogen, and in our tests those of compounds rich in N–H bonds lay 0.06 to 0.19 eV per atom below their measured enthalpies.", "The cohesive energy is relative to free atoms, and not to free molecules.", "An organic compound can lie far above the hull and still keep, since its bonds change only over high barriers.", "The groups are judged by their atoms' distances, and leave out bonds to metals.", "A label such as C1 counts that element's sites, in the structure's order.", "The formation energy is relative to graphite, H₂ molecules and N₂ molecules.", "Our list of phases has no other structure of this formula, so none was compared."], "caution": "Some of these results are doubtful; see the notes after them.", "structure": {"cell": {"a": 6.344, "b": 10.25, "c": 11.969, "alpha": 93.02, "beta": 100.18, "gamma": 101.14}, "sites": [["C", "2i", 0.0238, 0.3078, 0.0559], ["C", "2i", 0.0188, 0.2885, 0.7096], ["C", "2i", 0.0328, 0.8361, 0.5813], ["C", "2i", 0.0481, 0.7621, 0.0509], ["C", "2i", 0.0619, 0.8092, 0.4691], ["C", "2i", 0.1001, 0.2841, 0.6128], ["C", "2i", 0.1079, 0.6171, 0.8998], ["C", "2i", 0.1521, 0.2502, 0.3805], ["C", "2i", 0.1719, 0.3891, 0.3885], ["C", "2i", 0.1621, 0.951, 0.7803], ["C", "2i", 0.1721, 0.9324, 0.6625], ["C", "2i", 0.1909, 0.8043, 0.3132], ["C", "2i", 0.2507, 0.7553, 0.1169], ["C", "2i", 0.311, 0.6114, 0.9634], ["C", "2i", 0.3071, 0.1958, 0.3346], ["C", "2i", 0.3435, 0.4713, 0.3526], ["C", "2i", 0.3271, 0.8268, 0.2322], ["C", "2i", 0.3422, 0.0438, 0.8325], ["C", "2i", 0.381, 0.6789, 0.0714], ["C", "2i", 0.4774, 0.2779, 0.2975], ["C", "2i", 0.4963, 0.4156, 0.3067], ["C", "2i", 0.468, 0.0861, 0.7484], ["H", "2i", 0.0522, 0.1768, 0.9155], ["H", "2i", 0.0499, 0.4324, 0.4218], ["H", "2i", 0.0509, 0.564, 0.8158], ["H", "2i", 0.0377, 0.8959, 0.8201], ["H", "2i", 0.0916, 0.3482, 0.7888], ["H", "2i", 0.182, 0.3029, 0.1057], ["H", "2i", 0.2552, 0.3366, 0.5975], ["H", "2i", 0.2933, 0.0886, 0.3298], ["H", "2i", 0.3554, 0.5786, 0.3597], ["H", "2i", 0.4158, 0.5542, 0.9292], ["H", "2i", 0.389, 0.0775, 0.9219], ["H", "2i", 0.414, 0.0222, 0.5726], ["H", "2i", 0.3696, 0.5209, 0.7217], ["H", "2i", 0.4044, 0.7654, 0.739], ["H", "2i", 0.5381, 0.6727, 0.1219], ["N", "2i", 0.2363, 0.8629, 0.4223], ["N", "2i", 0.3577, 0.0176, 0.6468]], "relaxed_in": "r²SCAN+rVV10", "before_relaxation": {"source": "a measured one from the Crystallography Open Database", "space_group": "P-1", "cell": {"a": 6.433, "b": 10.464, "c": 12.395, "alpha": 95.74, "beta": 99.33, "gamma": 101.21}, "sites": [["C", "2i", 0.0171, 0.291, 0.049], ["C", "2i", 0.02, 0.2831, 0.7079], ["C", "2i", 0.0449, 0.8343, 0.5796], ["C", "2i", 0.0543, 0.7769, 0.0572], ["C", "2i", 0.0667, 0.8093, 0.469], ["C", "2i", 0.0955, 0.2808, 0.6135], ["C", "2i", 0.0993, 0.6271, 0.9083], ["C", "2i", 0.1372, 0.2519, 0.3834], ["C", "2i", 0.151, 0.3867, 0.3906], ["C", "2i", 0.1805, 0.9475, 0.775], ["C", "2i", 0.1868, 0.9279, 0.6603], ["C", "2i", 0.1885, 0.8072, 0.3145], ["C", "2i", 0.2421, 0.7603, 0.1211], ["C", "2i", 0.2863, 0.6113, 0.9695], ["C", "2i", 0.2924, 0.1999, 0.3391], ["C", "2i", 0.3168, 0.4676, 0.3559], ["C", "2i", 0.3206, 0.8309, 0.2361], ["C", "2i", 0.3556, 0.0406, 0.8259], ["C", "2i", 0.3575, 0.6767, 0.076], ["C", "2i", 0.4569, 0.281, 0.303], ["C", "2i", 0.4691, 0.4143, 0.3114], ["C", "2i", 0.4779, 0.0817, 0.7446], ["H", "2i", 0.0264, 0.1652, 0.9139], ["H", "2i", 0.0451, 0.4239, 0.42], ["H", "2i", 0.0497, 0.5809, 0.8357], ["H", "2i", 0.0724, 0.9028, 0.8098], ["H", "2i", 0.0898, 0.3341, 0.7765], ["H", "2i", 0.1477, 0.2804, 0.092], ["H", "2i", 0.2302, 0.329, 0.6029], ["H", "2i", 0.2855, 0.108, 0.3333], ["H", "2i", 0.3255, 0.56, 0.3625], ["H", "2i", 0.3683, 0.5554, 0.939], ["H", "2i", 0.3909, 0.0729, 0.9024], ["H", "2i", 0.4142, 0.021, 0.5751], ["H", "2i", 0.418, 0.5303, 0.7133], ["H", "2i", 0.438, 0.7558, 0.7275], ["H", "2i", 0.4865, 0.6639, 0.1185], ["N", "2i", 0.2368, 0.8633, 0.4231], ["N", "2i", 0.3694, 0.0123, 0.645]]}}, "values": {"formation_energy_eV_per_atom": 0.047, "energy_above_hull_meV_per_atom": 196, "cohesive_energy_eV_per_atom": 5.45, "band_gap_eV": 1.6, "gap_is_direct": false, "least_direct_gap_eV": 1.63, "density_g_per_cm3": 1.36, "volume_Å3_per_atom": 9.6, "magnetic_order": "none", "covalent_groups_of_non_metals_per_formula_unit": {"C44H30N4": 1}, "dimensions_of_bonding": 0, "is_polar": false, "nearest_neighbours_Å": {"H–N": 1.01, "C–H": 1.08, "C–C": 1.35, "C–N": 1.36}, "neighbours": {"C1, C2, C4, C6, C7, C9, C10, C14, C15, C16, C18, C19, C20 and C21": "1 H at 1.08 to 1.09 Å and 2 C at 1.35 to 1.45 Å (C–C–C 106 to 121°)", "C3, C8, C13 and C17": "3 C at 1.40 to 1.48 Å", "C5, C11, C12 and C22": "1 N at 1.36 to 1.37 Å and 2 C at 1.40 to 1.45 Å", "H1, H2, H3, H4, H5, H6, H7, H8, H9, H10, H11, H13, H14 and H15": "1 C at 1.08 to 1.09 Å", "H12": "1 N at 1.01 Å, facing 1 N at 2.29 Å (N–H···N 118°)", "N1": "2 C at 1.36 and 1.37 Å (105° apart)", "N2": "1 H at 1.01 Å and 2 C at 1.37 Å (C–N–C 110°)"}, "lowest_mixture_of_other_formulas": [{"formula": "C", "share_of_atoms": 0.506}, {"formula": "CH4", "space_group": "I-43m", "share_of_atoms": 0.288, "formation_energy_eV_per_atom": -0.258, "structure_is_from": "the Materials Project"}, {"formula": "NH3", "space_group": "P2_13", "share_of_atoms": 0.205, "formation_energy_eV_per_atom": -0.365, "structure_is_from": "the Materials Project"}], "energy_above_that_mixture_meV_per_atom": 196}, "measured": ["Measured at 293 K: a = 6.433 Å, b = 10.464 Å, c = 12.395 Å, α = 95.74°, β = 99.33° and γ = 101.21° (Journal of the American Chemical Society, 2000; COD 4116117). The relaxed volume is 6.4% smaller. In the measured cell, the relaxed fractional coordinates put every atom but H within 0.20 Å of its measured place, and every H within 0.35 Å. A measured place of H is often rough, above all where it was found with X-rays, which hardly see H and put it too near the atom that it is bonded to."], "notes_on_the_results": {"notes": ["DFT reaches this structure both by itself and after a learned potential has taken the relaxation's first steps. No distortion of lower symmetry was looked for, except any that an order of spins or orbitals brings, so the crystal may be unstable against one.", "Its volume ends 6% smaller than in the measured structure from which it began. The calculation leaves out thermal and zero-point expansion.", "The strongest bonds, judged by their lengths, form separate C₄₄H₃₀N₄ groups, and the shortest contact between those is H–H at 2.26 Å. Between atoms other than H it is C–N at 3.32 Å.", "No moments survive from a start with parallel spins.", "The band gap is indirect, from the zone-boundary point k = (−0.5, 0.5, 0.5) to the zone-boundary point k = (0.5, 0, 0). The least direct gap lies at the zone-boundary point k = (0.5, 0, −0.5). Here k is in the reciprocal axes of the conventional cell.", "In our tests on crystals of molecules, so narrow a gap in r²SCAN+rVV10 was typically 25 to 40% narrower than HSE06's, which may itself be too narrow."]}, "run_times": {"relaxation_and_ground_state": ["The learned potential PET-MAD, first guess at the structure, which DFT may not use (78 atoms): 32 s on 4 vCPUs (Intel Xeon).", "r²SCAN+rVV10 single point, 2 runs (78 atoms, spin-polarised): 12 s (12 k-points) and 26 s (16 k-points) on 16 vCPUs.", "r²SCAN+rVV10 relaxation, 5 runs (78 atoms): from 25 s (12 k-points, 12 steps) to 64 s (12 k-points, 9 steps) on 16 vCPUs, summing to 3.4 min.", "r²SCAN+rVV10 single point with band energies, 2 runs (78 atoms, 16 k-points): 24 s (bands at 90 k-points) and 58 s (bands at 68 k-points) on 16 vCPUs.", "Together these used 89 vCPU-minutes."]}}